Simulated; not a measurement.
{"formula": "Mn3Sn5Cl16", "space_group": "P1", "property": "altermagnetism and spin splitting", "method": {"name": "r²SCAN+U+rVV10 (U = 1.7 eV on Mn)", "program": "dft", "known_error": "Its classing of a given order agreed with a second analysis for all 137 antiferromagnets in our tests, so it is as sure as the calculated order and structure."}, "notes": ["The values leave out spin–orbit coupling.", "The remaining notes are on the crystal's structure and ground state.", "In our tests on five chlorides and bromides, the gap in r²SCAN with a U was up to 1.5 eV too narrow.", "r²SCAN+U+rVV10 can choose the wrong magnetic order, or give one to a crystal that really has none."], "caution": "The crystal's structure or ground state is in some doubt; see the notes after the results.", "values": {"is_altermagnet": false, "largest_spin_moment_within_a_sphere_μB": 4.49}, "structure": {"cell": {"a": 7.534, "b": 7.926, "c": 12.847, "alpha": 86.67, "beta": 87.56, "gamma": 63.54}, "sites": [["Mn", "1a", 0, 0, 0], ["Mn", "1a", 0.2138, 0.1121, 0.4724], ["Mn", "1a", 0.6939, 0.114, 0.484], ["Sn", "1a", 0.2005, 0.6758, 0.2445], ["Sn", "1a", 0.4969, 0.9347, 0.7371], ["Sn", "1a", 0.5143, 0.4859, 0.9594], ["Sn", "1a", 0.7356, 0.581, 0.4873], ["Sn", "1a", 0.9572, 0.4967, 0.998], ["Cl", "1a", 0.0199, 0.9756, 0.3745], ["Cl", "1a", 0.0547, 0.4194, 0.3635], ["Cl", "1a", 0.1233, 0.1991, 0.8874], ["Cl", "1a", 0.1559, 0.71, 0.8783], ["Cl", "1a", 0.2838, 0.3652, 0.0998], ["Cl", "1a", 0.3271, 0.8503, 0.0967], ["Cl", "1a", 0.3302, 0.8263, 0.5967], ["Cl", "1a", 0.372, 0.2548, 0.5909], ["Cl", "1a", 0.5315, 0.9764, 0.3703], ["Cl", "1a", 0.5767, 0.4197, 0.3774], ["Cl", "1a", 0.6741, 0.5603, 0.7795], ["Cl", "1a", 0.6759, 0.1288, 0.9026], ["Cl", "1a", 0.8195, 0.8538, 0.6246], ["Cl", "1a", 0.8595, 0.2729, 0.1229], ["Cl", "1a", 0.8747, 0.8265, 0.139], ["Cl", "1a", 0.8935, 0.2442, 0.5874]], "relaxed_in": "r²SCAN+U+rVV10 (U = 1.7 eV on Mn)", "starting_structure": "a calculated one from the Alexandria database"}, "ground_state": {"method": "r²SCAN+U+rVV10", "program": "dft", "energy_above_hull_meV_per_atom": 65, "magnetic_order": "antiferromagnetic"}, "notes_on_the_results": {"notes": ["In the calculated order, spins are opposed in all of the Mn2–Mn3 pairs at 3.63 Å and in none at 3.91 Å. An element's sites are numbered as they come in the structure. The real crystal's pattern can be another.", "It isn't an altermagnet, since a translation takes one spin's atoms to the other's, which makes the two spins' bands the same at every k-point. None of the orders that were searched is one.", "The remaining notes are on the crystal's structure and ground state.", "The crystal's relaxation began in space group Cm with 24 atoms in the primitive cell, and didn't keep that symmetry."]}}